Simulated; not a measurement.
{"formula": "BaYMnTe4", "space_group": "P2_1/m", "property": "Bader charges", "method": {"name": "r²SCAN+rVV10, with Bader's analysis of the density", "program": "our DFT code", "known_error": "In our tests on over 100 crystals, our DFT code's and VASP's mean charges of an element differed by 0.01 e in the median, and by about 0.3 e at most, in perchlorates, where our DFT code's match a calculation with all the electrons."}, "notes": ["Sites are numbered by element in the order of the structure's list, and are given only where an element's atoms differ by 0.05 e or more.", "A Bader charge is not an oxidation state: in a salt it's usually smaller, and in an alloy it also counts how the atoms share the space.", "Our own script averages the atoms' charges, and gives any maximum of the density on a bond between two like atoms of a non-metal or metalloid to those atoms.", "The values leave out spin–orbit coupling.", "The remaining notes are on the crystal's structure and ground state.", "The ground state leaves out spin–orbit coupling, which may narrow or close its gap.", "Without a U, the gap in r²SCAN+rVV10 of a compound with moments on an open d shell can be several times too narrow.", "r²SCAN+rVV10 can choose the wrong magnetic order, or give one to a crystal that really has none."], "caution": "The crystal's structure or ground state is in some doubt; see the notes after the results.", "structure": {"cell": {"a": 7.649, "b": 6.552, "c": 9.522, "beta": 107.76}, "sites": [["Ba", "2e", 0.242, 0.25, 0.0576], ["Y", "2e", 0.2659, 0.25, 0.5637], ["Mn", "2e", 0.7415, 0.25, 0.6786], ["Te", "2e", 0.5589, 0.25, 0.3978], ["Te", "2e", 0.5676, 0.25, 0.8762], ["Te", "4f", 0.0222, 0.5092, 0.7192]], "relaxed_in": "r²SCAN+rVV10", "starting_structure": "a calculated one from the Alexandria database"}, "values": {"mean_charges_e": {"Ba": 1.41, "Y": 1.86, "Mn": 0.85, "Te": -1.03}, "charges_of_unlike_sites_e": {"Te1": -1.14, "Te2": -1.17, "Te3": -0.9}, "mean_basin_volumes_Å3": {"Ba": 28.5, "Y": 17.1, "Mn": 14.8, "Te": 41.7}}, "ground_state": {"method": "r²SCAN+rVV10", "program": "our DFT code", "energy_above_hull_meV_per_atom": 75, "magnetic_order": "antiferromagnetic"}, "notes_on_the_results": {"notes": ["The remaining notes are on the crystal's structure and ground state.", "In its magnetic order, a distortion strains the crystal by up to 1.0% and shifts atoms by up to 0.10 Å, which is averaged out in the structure that is given."]}, "run_times": {"this_property": ["Our DFT code, r²SCAN+rVV10 single point with Bader charges (28 atoms, 45 k-points, spin-polarised): 82 s on 16 vCPUs (AMD EPYC)."]}}